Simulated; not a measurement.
{"formula": "Zn2PN3", "space_group": "Cmc2_1", "property": "relaxed structure and ground state", "method": {"name": "PBEsol", "program": "VASP 6.6.1", "in_general": "The crystal is relaxed with density functional theory in VASP, a plane-wave PAW code, using PBEsol, a GGA functional, with spin. DFT starts from a learned potential's guess (PET-MAD or PET-OMat) where that lies near the starting structure, and from the starting structure too where the guess goes far. A few collinear magnetic orders are tried wherever a moment survives, and the relaxation keeps the starting symmetry unless such an order lowers it. All this is at 0 K, for perfectly ordered crystals, without zero-point energy, spin–orbit coupling, a Hubbard U or long-range dispersion forces. VASP gives the energies, forces and stresses, and our own optimiser moves the atoms and the cell, with the stress corrected for the finite cutoff."}, "structure": {"cell": {"a": 9.296, "b": 5.431, "c": 4.939}, "sites": [["Zn", "8b", 0.1646, 0.1594, 0], ["P", "4a", 0, 0.3397, 0.486], ["N", "4a", 0, 0.3794, 0.8329], ["N", "8b", 0.1455, 0.1949, 0.402]], "relaxed_in": "PBEsol", "starting_structure": "a calculated one from the Materials Project", "before_relaxation": {"space_group": "Cmc2_1", "cell": {"a": 9.332, "b": 5.45, "c": 4.93}, "sites": [["Zn", "8b", 0.1648, 0.1592, 0], ["P", "4a", 0, 0.3404, 0.4871], ["N", "4a", 0, 0.3821, 0.8326], ["N", "8b", 0.1441, 0.1962, 0.4048]]}}, "values": {"volume_Å3_per_atom": 10.39, "density_g_per_cm3": 5.43, "formation_energy_eV_per_atom": -0.504, "band_gap_eV": 2.67, "least_direct_gap_eV": 3.35, "magnetic_order": "none"}, "notes_on_the_results": {"notes": ["Relaxed Zn₂PN₃: space group Cmc2_1, 12 atoms in the primitive cell, 10.39 Å³ per atom, 5.43 g/cm³", "Neighbours: Zn has 4 N (2 at 1.99, 1 at 2.00 and 1 at 2.11 Å) [ZnN₄ tetrahedron, angles 106 to 114°]. P has 4 N (2 at 1.62, 1 at 1.70 and 1 at 1.73 Å). N1 has 2 P at 1.70 and 1.73 Å (124° apart) and 2 Zn at 2.11 Å. N2 has 1 P at 1.62 Å and 3 Zn (2 at 1.99 and 1 at 2.00 Å). The shortest Zn–Zn distance is 3.02 Å.", "Formation energy: −0.504 eV per atom, from hcp Zn (space group P6_3/mmc), black P (space group Cmce; measured enthalpies usually start from red P or else from white P, which lies higher) and N₂ molecules.", "Magnetism: no moments survive from a start with parallel spins.", "Band gap (PBEsol): 2.67 eV, indirect, from a point near k = (0, 0.67, 0) to Γ. The least direct gap is 3.35 eV, at Γ. Here k is in the reciprocal axes of the conventional cell."]}, "run_times": {"this_calculation": ["VASP, PBEsol single point, 2 runs (12 atoms): 38 s (48 k-points, spin-polarised, light settings) and 40 s (144 k-points) on 16 vCPUs (AMD EPYC).", "The learned potential PET-OMat, finite-difference Hessian to precondition DFT's relaxation (12 atoms): 9 s on 4 vCPUs (Intel Xeon).", "VASP, PBEsol relaxation (12 atoms, 48 k-points, 3 steps): 61 s on 16 vCPUs (AMD EPYC).", "VASP, PBEsol single point with band energies (12 atoms, 72 k-points, bands at 129 k-points): 78 s on 16 vCPUs (AMD EPYC).", "Together these used 58 vCPU-minutes."]}}